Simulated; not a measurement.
{"formula": "CdAl2Se4", "space_group": "I-4", "property": "refractive index and optical absorption", "method": {"name": "r²SCAN+rVV10 by independent particles, moved to HSE06's gap, without excitons, local fields, phonons or spin–orbit coupling", "program": "dft", "known_error": "In our tests on 54 crystals with direct gaps over 1.2 eV, it missed the refractive index measured below the gap by 3% on average, while Abbe numbers were about a quarter too high, and absorption near the edge was often only half the measured."}, "notes": ["The onsets share the error of HSE06's gap. In our tests on 150 semiconductors to which it gave 1 to 4 eV, HSE06 missed the measured gap by 0.3 eV on average, and was up to about 1 eV too narrow in ionic ones.", "The remaining notes are on the crystal's structure and ground state.", "The gap in r²SCAN+rVV10 is typically 20 to 30% too narrow, by our tests."], "caution": "Some of these results are doubtful; see the notes after them.", "values": {"refractive_index_at_long_wavelengths": 2.38, "electronic_permittivity": 5.66, "refractive_index_at_589_nm": 2.51, "refractive_index_at_589_nm_by_polarisation": {"across c": 2.51, "along c": 2.49}, "birefringence_at_long_wavelengths": 0.019, "birefringence_at_589_nm": 0.021, "abbe_number": 14, "onset_of_direct_absorption_at_1_per_μm_eV": 3.17, "onset_above_band_gap_eV": 0.04, "onset_of_direct_absorption_at_10_per_μm_eV": 4.06, "direct_absorption_at_589_nm_per_μm": 0, "efficiency_of_an_ideal_solar_cell_0.5_μm_thick_by_direct_absorption_percent": 2.9}, "structure": {"cell": {"a": 5.774, "c": 10.72}, "sites": [["Cd", "2a", 0, 0, 0], ["Al", "2b", 0, 0, 0.5], ["Al", "2c", 0, 0.5, 0.25], ["Se", "8g", 0.2343, 0.228, 0.3623]], "relaxed_in": "r²SCAN+rVV10", "starting_structure": "a measured one from the Crystallography Open Database"}, "measured": ["The measured optical gap is 2.95 eV, assuming a direct transition, at room temperature, by optical transmittance and reflectance, on a single crystal, taken here to be of the form with space group I-4 (Krauss et al., Crystal Research and Technology, 1997).", "A measured optical gap includes the effect of vibrations, which usually narrow it, by as much as 1 eV in the widest gaps. The exciton's binding lowers it too, and only some calculations include that. It can lie above a calculated one where the gap is indirect or forbidden, or where it is read from a Tauc plot, which depends on the kind of transition that is assumed."], "ground_state": {"method": "r²SCAN+rVV10", "program": "dft", "energy_above_hull_meV_per_atom": 0, "magnetic_order": "none"}, "notes_on_the_results": {"notes": ["Every transition is moved up by 0.45 eV, which makes the least direct gap 3.13 eV, as in HSE06. That is also its band gap.", "The transition across r²SCAN+rVV10's least direct gap, at Γ, is allowed: its Kane energy 2|p|²/m is 7.18 eV, as a mean over polarisations (11 across c and 0.00 along c). That is summed over the 2 transitions within about 0.03 eV of the lowest. Another strong transition lies only 0.06 eV higher, and isn't counted.", "The polarisations' onsets lie close together: their spread, from where one reaches 1 per μm to where all do, is 0.06 eV.", "Up to 10 eV, the mean ε₂, smoothed, has a peak of 11 at 6.3 eV.", "Sunlight (AM1.5G) offers 1.2 mA/cm² above the band gap of 3.13 eV, of which a film 500 nm thick on a mirror, with no reflection at its front, absorbs 1.1. With only the radiative loss of a perfect absorber with that gap, a film's efficiency would be 2.9%.", "Spin–orbit coupling, which is left out, narrows the least direct gap by 0.14 eV, and may move the onsets by as much.", "The remaining notes are on the crystal's structure and ground state.", "Learned potentials relaxed some other structures of this formula and put them higher, and DFT didn't calculate them, so one may still be lower."]}, "run_times": {"this_property": ["HSE06 single point with band energies (7 atoms, 4×4×4 k-mesh, bands at 1 k-point): 22 s on 16 vCPUs (AMD EPYC).", "r²SCAN+rVV10 single point with independent-particle optics, 2 runs (7 atoms, 5×5×5 k-mesh): 21 s (1 k-point for the optics, 15 empty bands) and 99 s (33 empty bands) on 4 vCPUs (AMD EPYC).", "Together these used 14 vCPU-minutes."]}}